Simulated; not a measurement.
{"series": "Selective deposition: a layer of OctSH [1-octanethiol] on each surface", "what_changes": "the surface", "about": "These values are gathered from the members' own records, and the series may have further members that aren't given here. A pair of members is compared in the methods that have both. The methods disagree on it if two put it in opposite orders, each by more than any stated margin, and it's otherwise too close to tell if one is within that margin. Signs are counted likewise. A percentage is null where the mean size is within the margin. Agreement between methods doesn't show that they're right.", "quantities": [{"quantity": "the energy of adding the first molecule, in eV", "methods_and_checks": [{"for": ["amorphous Al₂O₃ with 7.2 OH per nm²", "amorphous HfO₂ with 6.7 OH per nm²", "amorphous Si₃N₄ with 4.3 NH₂ and 4.3 NH per nm²"], "about": "Plane-wave PAW DFT on slabs in the DFT code, with no zero-point terms. Learned potentials proposed the packings, r²SCAN+rVV10 relaxed them, and any other method is a single point on those. Each energy is that of its own equation, and the full layer is by our own criterion. A lower packing may exist. This method's transition states missed our check against measurements: r²SCAN+rVV10 put 18 of 19, mostly of small molecules on silicon and metals, lower against the gas than experiments do, and was off by 0.38 eV on average (76% of their mean size, or 3.7 decades in a rate at 250 °C), and rev-vdW-DF2 by 0.30 eV (59%). A second check judged r²SCAN+rVV10's mean errors by pass marks that we fixed beforehand. Its measurements are mostly of small molecules, and its desorptions mostly of weakly bound ones, near 200 K. The 55 free-energy barriers to desorption from metals were 22% off, mostly too high, which passes, but is no better than guessing one value for all (rev-vdW-DF2 was 30% off, mostly too low, and misses). Without Au and Ag r²SCAN+rVV10's error is 32%, which would miss. The 31 on bare oxides and graphite were 18% off, which passes (rev-vdW-DF2 was 29% off, and misses). The 20 prefactors of desorption were 1.5 decades off, mostly too high, which only just passes, but is no better than guessing one value for all. The 16 free-energy barriers to a first reaction on metals were 26% off, mostly too low, which misses (rev-vdW-DF2 was 26% off, mostly too low, and misses). The 14 free-energy barriers to a layer's decomposition on metals were 51% off, mostly too high, which misses, and is no better than guessing one value for all (rev-vdW-DF2 was 50% off, and misses). The worst was four times too high, in a perfect layer that left its fragments no free site, and 3 more layers gave no value. The 10 chances that a precursor reacts at a collision were 4.2 decades off, too high in 8, which misses, and is no better than guessing one value for all (rev-vdW-DF2 was 4.0 decades off, too high in 8, and misses). About half of those references are our estimates from the dose that saturates a face, whereas the calculation is for its best site. The 12 chances that H₂ or CH₄ reacts at a collision with a metal were 1.6 decades off, too high in 12, which passes (rev-vdW-DF2 was 1.0 decades off, too high in 10, and passes). The 43 full layers' densities were 27% off, which misses. On metals the outcome was right for 42 of 43 molecules that react on heating, and 18 of 27 that leave whole, which misses. Another 5 of its slowest cases hadn't ended. No rate was checked for a precursor of Mo, Ru or Hf, on a native oxide, or for any precursor on a layer. These are calculated steps on ideal slabs, and no forecast of whether or where a film grows, even where the methods agree. A rule that we built on such steps called 22 of 50 published cases of selective deposition rightly (44%), where always saying “no selectivity” gets 25."}, {"for": ["bare Cu(111)", "bare Mo(110)", "bare Ru(0001)", "bare TiN(100)", "bare W(110)"], "about": "Plane-wave PAW DFT on slabs in the DFT code, with no zero-point terms. Learned potentials proposed the packings, r²SCAN+rVV10 relaxed them, and any other method is a single point on those. Each energy is that of its own equation, and the full layer is by our own criterion. A lower packing may exist. This method's transition states missed our check against measurements: r²SCAN+rVV10 put 18 of 19, mostly of small molecules on silicon and metals, lower against the gas than experiments do, and was off by 0.38 eV on average (76% of their mean size, or 3.7 decades in a rate at 250 °C), and rev-vdW-DF2 by 0.30 eV (59%). A second check judged r²SCAN+rVV10's mean errors by pass marks that we fixed beforehand. Its measurements are mostly of small molecules, and its desorptions mostly of weakly bound ones, near 200 K. The 55 free-energy barriers to desorption from metals were 22% off, mostly too high, which passes, but is no better than guessing one value for all (rev-vdW-DF2 was 30% off, mostly too low, and misses). Without Au and Ag r²SCAN+rVV10's error is 32%, which would miss. The 31 on bare oxides and graphite were 18% off, which passes (rev-vdW-DF2 was 29% off, and misses). The 20 prefactors of desorption were 1.5 decades off, mostly too high, which only just passes, but is no better than guessing one value for all. The 16 free-energy barriers to a first reaction on metals were 26% off, mostly too low, which misses (rev-vdW-DF2 was 26% off, mostly too low, and misses). The 14 free-energy barriers to a layer's decomposition on metals were 51% off, mostly too high, which misses, and is no better than guessing one value for all (rev-vdW-DF2 was 50% off, and misses). The worst was four times too high, in a perfect layer that left its fragments no free site, and 3 more layers gave no value. The 10 chances that a precursor reacts at a collision were 4.2 decades off, too high in 8, which misses, and is no better than guessing one value for all (rev-vdW-DF2 was 4.0 decades off, too high in 8, and misses). About half of those references are our estimates from the dose that saturates a face, whereas the calculation is for its best site. The 12 chances that H₂ or CH₄ reacts at a collision with a metal were 1.6 decades off, too high in 12, which passes (rev-vdW-DF2 was 1.0 decades off, too high in 10, and passes). The 43 full layers' densities were 27% off, which misses. On metals the outcome was right for 42 of 43 molecules that react on heating, and 18 of 27 that leave whole, which misses. Another 5 of its slowest cases hadn't ended. No rate was checked for a precursor of Mo, Ru or Hf, on a native oxide, or for any precursor on a layer. The agreement is also counted without RPBE, for lack of a dispersion term. These are calculated steps on ideal slabs, and no forecast of whether or where a film grows, even where the methods agree. A rule that we built on such steps called 22 of 50 published cases of selective deposition rightly (44%), where always saying “no selectivity” gets 25."}], "members": [{"member": "amorphous Al₂O₃ with 7.2 OH per nm²", "note": "OctSH + OH* → C₈H₁₇S* + H₂O, up to 4.5 per nm². Its own record lists a doubt.", "r²SCAN+rVV10": -0.32, "rev-vdW-DF2": -0.27, "optB88-vdW": -0.52, "HSE06-D3(BJ)": -0.57, "ωB97M-V": -0.42}, {"member": "amorphous Si₃N₄ with 4.3 NH₂ and 4.3 NH per nm²", "note": "OctSH + NH₂* → C₈H₁₇S* + NH₃, up to 3.4 per nm². Its own record lists a doubt.", "r²SCAN+rVV10": -0.71, "rev-vdW-DF2": -0.7, "optB88-vdW": -0.92, "HSE06-D3(BJ)": -0.94, "ωB97M-V": -0.79}, {"member": "bare Cu(111)", "note": "OctSH → C₈H₁₇S* + ½ H₂ (scission of its S–H bond), up to 6.1 per nm².", "r²SCAN+rVV10": -2.06, "rev-vdW-DF2": -1.6, "optB88-vdW": -1.74, "RPBE": 0.22}, {"member": "bare Mo(110)", "note": "OctSH → C₈H₁₇S* + ½ H₂ (scission of its S–H bond), up to 5.9 per nm².", "r²SCAN+rVV10": -3.51, "rev-vdW-DF2": -3.21, "optB88-vdW": -3.26, "RPBE": -1.33}, {"member": "bare Ru(0001)", "note": "OctSH → C₈H₁₇S* + ½ H₂ (scission of its S–H bond), up to 5.7 per nm².", "r²SCAN+rVV10": -3.48, "rev-vdW-DF2": -3.05, "optB88-vdW": -3.08, "RPBE": -0.96}, {"member": "bare TiN(100)", "note": "OctSH → C₈H₁₇S* + ½ H₂ (scission of its S–H bond on the face's metal atoms), up to 5.6 per nm². Its own record lists a doubt.", "r²SCAN+rVV10": -1.99, "rev-vdW-DF2": -1.69, "optB88-vdW": -1.97, "RPBE": 0.05}, {"member": "bare W(110)", "note": "OctSH → C₈H₁₇S* + ½ H₂ (a reaction in which its S–H bond parts), up to 6.1 per nm².", "r²SCAN+rVV10": -3.28, "rev-vdW-DF2": -2.97, "optB88-vdW": -3.04, "RPBE": -1.21}]}, {"quantity": "the mean energy of adding a molecule, up to the full layer, in eV", "methods_and_checks": [{"for": ["amorphous Al₂O₃ with 7.2 OH per nm²", "amorphous HfO₂ with 6.7 OH per nm²", "amorphous Si₃N₄ with 4.3 NH₂ and 4.3 NH per nm²"], "about": "Plane-wave PAW DFT on slabs in the DFT code, with no zero-point terms. Learned potentials proposed the packings, r²SCAN+rVV10 relaxed them, and any other method is a single point on those. Each energy is that of its own equation, and the full layer is by our own criterion. A lower packing may exist. This method's transition states missed our check against measurements: r²SCAN+rVV10 put 18 of 19, mostly of small molecules on silicon and metals, lower against the gas than experiments do, and was off by 0.38 eV on average (76% of their mean size, or 3.7 decades in a rate at 250 °C), and rev-vdW-DF2 by 0.30 eV (59%). A second check judged r²SCAN+rVV10's mean errors by pass marks that we fixed beforehand. Its measurements are mostly of small molecules, and its desorptions mostly of weakly bound ones, near 200 K. The 55 free-energy barriers to desorption from metals were 22% off, mostly too high, which passes, but is no better than guessing one value for all (rev-vdW-DF2 was 30% off, mostly too low, and misses). Without Au and Ag r²SCAN+rVV10's error is 32%, which would miss. The 31 on bare oxides and graphite were 18% off, which passes (rev-vdW-DF2 was 29% off, and misses). The 20 prefactors of desorption were 1.5 decades off, mostly too high, which only just passes, but is no better than guessing one value for all. The 16 free-energy barriers to a first reaction on metals were 26% off, mostly too low, which misses (rev-vdW-DF2 was 26% off, mostly too low, and misses). The 14 free-energy barriers to a layer's decomposition on metals were 51% off, mostly too high, which misses, and is no better than guessing one value for all (rev-vdW-DF2 was 50% off, and misses). The worst was four times too high, in a perfect layer that left its fragments no free site, and 3 more layers gave no value. The 10 chances that a precursor reacts at a collision were 4.2 decades off, too high in 8, which misses, and is no better than guessing one value for all (rev-vdW-DF2 was 4.0 decades off, too high in 8, and misses). About half of those references are our estimates from the dose that saturates a face, whereas the calculation is for its best site. The 12 chances that H₂ or CH₄ reacts at a collision with a metal were 1.6 decades off, too high in 12, which passes (rev-vdW-DF2 was 1.0 decades off, too high in 10, and passes). The 43 full layers' densities were 27% off, which misses. On metals the outcome was right for 42 of 43 molecules that react on heating, and 18 of 27 that leave whole, which misses. Another 5 of its slowest cases hadn't ended. No rate was checked for a precursor of Mo, Ru or Hf, on a native oxide, or for any precursor on a layer. These are calculated steps on ideal slabs, and no forecast of whether or where a film grows, even where the methods agree. A rule that we built on such steps called 22 of 50 published cases of selective deposition rightly (44%), where always saying “no selectivity” gets 25."}, {"for": ["bare Cu(111)", "bare Mo(110)", "bare Ru(0001)", "bare TiN(100)", "bare W(110)"], "about": "Plane-wave PAW DFT on slabs in the DFT code, with no zero-point terms. Learned potentials proposed the packings, r²SCAN+rVV10 relaxed them, and any other method is a single point on those. Each energy is that of its own equation, and the full layer is by our own criterion. A lower packing may exist. This method's transition states missed our check against measurements: r²SCAN+rVV10 put 18 of 19, mostly of small molecules on silicon and metals, lower against the gas than experiments do, and was off by 0.38 eV on average (76% of their mean size, or 3.7 decades in a rate at 250 °C), and rev-vdW-DF2 by 0.30 eV (59%). A second check judged r²SCAN+rVV10's mean errors by pass marks that we fixed beforehand. Its measurements are mostly of small molecules, and its desorptions mostly of weakly bound ones, near 200 K. The 55 free-energy barriers to desorption from metals were 22% off, mostly too high, which passes, but is no better than guessing one value for all (rev-vdW-DF2 was 30% off, mostly too low, and misses). Without Au and Ag r²SCAN+rVV10's error is 32%, which would miss. The 31 on bare oxides and graphite were 18% off, which passes (rev-vdW-DF2 was 29% off, and misses). The 20 prefactors of desorption were 1.5 decades off, mostly too high, which only just passes, but is no better than guessing one value for all. The 16 free-energy barriers to a first reaction on metals were 26% off, mostly too low, which misses (rev-vdW-DF2 was 26% off, mostly too low, and misses). The 14 free-energy barriers to a layer's decomposition on metals were 51% off, mostly too high, which misses, and is no better than guessing one value for all (rev-vdW-DF2 was 50% off, and misses). The worst was four times too high, in a perfect layer that left its fragments no free site, and 3 more layers gave no value. The 10 chances that a precursor reacts at a collision were 4.2 decades off, too high in 8, which misses, and is no better than guessing one value for all (rev-vdW-DF2 was 4.0 decades off, too high in 8, and misses). About half of those references are our estimates from the dose that saturates a face, whereas the calculation is for its best site. The 12 chances that H₂ or CH₄ reacts at a collision with a metal were 1.6 decades off, too high in 12, which passes (rev-vdW-DF2 was 1.0 decades off, too high in 10, and passes). The 43 full layers' densities were 27% off, which misses. On metals the outcome was right for 42 of 43 molecules that react on heating, and 18 of 27 that leave whole, which misses. Another 5 of its slowest cases hadn't ended. No rate was checked for a precursor of Mo, Ru or Hf, on a native oxide, or for any precursor on a layer. The agreement is also counted without RPBE, for lack of a dispersion term. These are calculated steps on ideal slabs, and no forecast of whether or where a film grows, even where the methods agree. A rule that we built on such steps called 22 of 50 published cases of selective deposition rightly (44%), where always saying “no selectivity” gets 25."}], "members": [{"member": "amorphous Al₂O₃ with 7.2 OH per nm²", "note": "OctSH + OH* → C₈H₁₇S* + H₂O, up to 4.5 per nm². Its own record lists a doubt.", "r²SCAN+rVV10": -0.14, "rev-vdW-DF2": -0.17, "optB88-vdW": -0.43, "HSE06-D3(BJ)": -0.36, "ωB97M-V": -0.3}, {"member": "amorphous Si₃N₄ with 4.3 NH₂ and 4.3 NH per nm²", "note": "OctSH + NH₂* → C₈H₁₇S* + NH₃, up to 3.4 per nm². Its own record lists a doubt.", "r²SCAN+rVV10": -0.49, "rev-vdW-DF2": -0.52, "optB88-vdW": -0.75, "HSE06-D3(BJ)": -0.68, "ωB97M-V": -0.59}, {"member": "bare Cu(111)", "note": "OctSH → C₈H₁₇S* + ½ H₂ (scission of its S–H bond), up to 6.1 per nm².", "r²SCAN+rVV10": -1.91, "rev-vdW-DF2": -1.58, "optB88-vdW": -1.85, "RPBE": 0.44}, {"member": "bare Mo(110)", "note": "OctSH → C₈H₁₇S* + ½ H₂ (scission of its S–H bond), up to 5.9 per nm².", "r²SCAN+rVV10": -3.07, "rev-vdW-DF2": -2.85, "optB88-vdW": -3.09, "RPBE": -0.76}, {"member": "bare Ru(0001)", "note": "OctSH → C₈H₁₇S* + ½ H₂ (scission of its S–H bond), up to 5.7 per nm².", "r²SCAN+rVV10": -2.77, "rev-vdW-DF2": -2.54, "optB88-vdW": -2.73, "RPBE": -0.64}, {"member": "bare TiN(100)", "note": "OctSH → C₈H₁₇S* + ½ H₂ (scission of its S–H bond on the face's metal atoms), up to 5.6 per nm². Its own record lists a doubt.", "r²SCAN+rVV10": -1.81, "rev-vdW-DF2": -1.62, "optB88-vdW": -1.99, "RPBE": 0.43}, {"member": "bare W(110)", "note": "OctSH → C₈H₁₇S* + ½ H₂ (a reaction in which its S–H bond parts), up to 6.1 per nm².", "r²SCAN+rVV10": -2.95, "rev-vdW-DF2": -2.74, "optB88-vdW": -2.97, "RPBE": -0.7}]}]}